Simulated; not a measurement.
{"formula": "Na2Pb3ZrS6", "space_group": "C2/m", "property": "electric field gradients and quadrupole couplings", "method": {"name": "r²SCAN", "program": "dft", "known_error": "In our tests on 74 crystals, 83 quadrupole couplings of various elements lay typically 10% from the measured ones, and within 25% four times in five, though small ones can be far off."}, "notes": ["The gradients are for atoms at rest. Vzz is the tensor's principal value of largest size. A coupling is the size of eQVzz/h, for the isotope's tabulated quadrupole moment Q (Stone, IAEA, INDC(NDS)-0833, 2021). A site's number counts its element's sites in the structure's order.", "Spin–orbit coupling is left out, which can move the gradients at and beside Pb. In our tests it moved some heavy elements' by next to nothing, and Bi's in Bi₂Se₃ by over half.", "We haven't compared a gradient at Pb1 and Pb2 with measurement, so the known error doesn't cover it.", "The remaining notes are on the crystal's structure and ground state.", "Without spin–orbit coupling, the gap in r²SCAN of a compound of Pb, Bi or Po can be far wider than the real one, as it is in PbTe and Bi₂Te₃.", "With spin–orbit coupling a gap in r²SCAN is usually too narrow, so it needn't be nearer the real one than the gap without."], "caution": "Some of these results are doubtful; see the notes after them.", "structure": {"cell": {"a": 7.094, "b": 12.229, "c": 7.023, "beta": 108.93}, "sites": [["Na", "4g", 0, 0.168, 0], ["Pb", "2c", 0, 0, 0.5], ["Pb", "4h", 0, 0.3346, 0.5], ["Zr", "2b", 0, 0.5, 0], ["S", "4i", 0.2768, 0, 0.2388], ["S", "8j", 0.2254, 0.3507, 0.2207]], "relaxed_in": "r²SCAN", "starting_structure": "a calculated one from the Alexandria database"}, "values": {"sites": {"Na": {"Vzz_1e21_V_per_m2": 0.32, "asymmetry": 0.92, "Vzz_axis": "at 73° to its shortest bond (to S)", "isotope": "23Na", "quadrupole_coupling_size_MHz": 0.795, "highest_NQR_line_MHz": 0.45}, "Pb1": {"Vzz_1e21_V_per_m2": 25.4, "asymmetry": 0.16}, "Pb2": {"Vzz_1e21_V_per_m2": 7.68, "asymmetry": 0.97}, "Zr": {"Vzz_1e21_V_per_m2": 5.03, "asymmetry": 0.09, "isotope": "91Zr", "quadrupole_coupling_size_MHz": 21.4, "highest_NQR_line_MHz": 6.41}, "S1": {"Vzz_1e21_V_per_m2": 1.36, "asymmetry": 0.99, "isotope": "33S", "quadrupole_coupling_size_MHz": 2.28, "highest_NQR_line_MHz": 1.31}, "S2": {"Vzz_1e21_V_per_m2": -1.41, "asymmetry": 0.65, "isotope": "33S", "quadrupole_coupling_size_MHz": 2.36, "highest_NQR_line_MHz": 1.26}}}, "ground_state": {"method": "r²SCAN", "program": "dft", "energy_above_hull_meV_per_atom": 29, "magnetic_order": "none"}, "notes_on_the_results": {"notes": ["Where the asymmetry is near 1, Vzz's sign and axis say little."]}, "run_times": {"this_property": ["r²SCAN single point with electric field gradients (12 atoms, 135 k-points): 26 s on 4 vCPUs (Intel Xeon)."]}}